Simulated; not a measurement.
{"series": "added X (5.2 per nm², or 1/3 for each (1×1) cell of the unreconstructed face), on bare Ir(111)", "what_changes": "the halogen X", "about": "These values are gathered from the members' own records, and the series may have further members that aren't given here. A pair of members is compared in the methods that have both. The methods disagree on it if two put it in opposite orders, each by more than any stated margin, and it's otherwise too close to tell if one is within that margin. Signs are counted likewise. A percentage is null where the mean size is within the margin. Agreement between methods doesn't show that they're right.", "quantities": [{"quantity": "the mean energy of 1/2 X₂(g) → X(surface), in eV", "methods_and_checks": ["r²SCAN+rVV10, on the lowest structures that a search on learned potentials and DFT's relaxations found. A mean or a change counts from the starting surface. RPBE and rev-vdW-DF2 are single points on the r²SCAN+rVV10 structures and lattice, and of those only rev-vdW-DF2 has dispersion. The cell keeps the untreated lattice, so a modified layer can be strained. Energies have no zero-point, thermal or spin–orbit terms, and none is a barrier. Against measurements, r²SCAN+rVV10 overbound atoms on metals by a mean 12% of their bonds (28% for halogens), where RPBE erred by 5%, and its shifts of levels were off by 38%. Both missed our marks."], "members": [{"member": "F", "note": "The added atoms lie on the surface, and break none of its back bonds.", "r²SCAN+rVV10": -2.64, "RPBE": -2.12, "rev-vdW-DF2": -2.43}, {"member": "Cl", "note": "The added atoms lie on the surface, and break none of its back bonds.", "r²SCAN+rVV10": -1.96, "RPBE": -1.14, "rev-vdW-DF2": -1.68}, {"member": "Br", "note": "The added atoms lie on the surface, and break none of its back bonds.", "r²SCAN+rVV10": -1.99, "RPBE": -1.12, "rev-vdW-DF2": -1.7}, {"member": "I", "note": "The added atoms lie on the surface, and break none of its back bonds.", "r²SCAN+rVV10": -2.13, "RPBE": -1.15, "rev-vdW-DF2": -1.84}], "agreement": {"margin": 0.03, "all methods": {"on_each_member's_sign": {"agree": 4, "disagree": 0}, "on_each_pair's_order": {"agree": 3, "disagree": 0, "too_close_to_tell": 3}}, "RPBE against r²SCAN+rVV10": {"on_each_member's_sign": {"agree": 4, "disagree": 0}, "on_each_pair's_order": {"agree": 3, "disagree": 0, "too_close_to_tell": 3}, "mean_difference": 0.797, "mean_absolute_difference_as_percent_of_the_mean_size": 36.6, "mean_absolute_difference_in_changes_between_members_as_percent_of_their_mean_size": 65.6}, "rev-vdW-DF2 against r²SCAN+rVV10": {"on_each_member's_sign": {"agree": 4, "disagree": 0}, "on_each_pair's_order": {"agree": 5, "disagree": 0, "too_close_to_tell": 1}, "mean_difference": 0.267, "mean_absolute_difference_as_percent_of_the_mean_size": 12.3, "mean_absolute_difference_in_changes_between_members_as_percent_of_their_mean_size": 11.5}}}, {"quantity": "the change of the work function, in eV", "methods_and_checks": ["r²SCAN+rVV10, on the lowest structures that a search on learned potentials and DFT's relaxations found. A mean or a change counts from the starting surface. RPBE and rev-vdW-DF2 are single points on the r²SCAN+rVV10 structures and lattice, and of those only rev-vdW-DF2 has dispersion. The cell keeps the untreated lattice, so a modified layer can be strained. Energies have no zero-point, thermal or spin–orbit terms, and none is a barrier. Against measurements, r²SCAN+rVV10 overbound atoms on metals by a mean 12% of their bonds (28% for halogens), where RPBE erred by 5%, and its shifts of levels were off by 38%. Both missed our marks."], "members": [{"member": "F", "r²SCAN+rVV10": 1.49, "RPBE": 1.39, "rev-vdW-DF2": 1.38}, {"member": "Cl", "r²SCAN+rVV10": -0.73, "RPBE": -0.69, "rev-vdW-DF2": -0.78}, {"member": "Br", "r²SCAN+rVV10": -1.11, "RPBE": -1.08, "rev-vdW-DF2": -1.18}, {"member": "I", "r²SCAN+rVV10": -1.61, "RPBE": -1.55, "rev-vdW-DF2": -1.65}], "agreement": {"margin": 0.03, "all methods": {"on_each_member's_sign": {"agree": 4, "disagree": 0}, "on_each_pair's_order": {"agree": 6, "disagree": 0}}, "RPBE against r²SCAN+rVV10": {"on_each_member's_sign": {"agree": 4, "disagree": 0}, "on_each_pair's_order": {"agree": 6, "disagree": 0}, "mean_difference": 0.0075, "mean_absolute_difference_as_percent_of_the_mean_size": 4.7, "mean_absolute_difference_in_changes_between_members_as_percent_of_their_mean_size": 5.1}, "rev-vdW-DF2 against r²SCAN+rVV10": {"on_each_member's_sign": {"agree": 4, "disagree": 0}, "on_each_pair's_order": {"agree": 6, "disagree": 0}, "mean_difference": -0.0675, "mean_absolute_difference_as_percent_of_the_mean_size": 5.5, "mean_absolute_difference_in_changes_between_members_as_percent_of_their_mean_size": 2.4}}}, {"quantity": "the energy to take off Ir(g), in eV", "methods_and_checks": ["r²SCAN+rVV10. Each value is one local removal from the lowest structure that a search found, with ligands from within 5 Å. What stays behind was only relaxed, so a value is an upper bound, and can jump by several eV between members with the atom that was within reach and how well its hole heals. All the methods share those structures, so their agreement doesn't make such a jump a trend in etching. None has been checked against a measurement. RPBE and rev-vdW-DF2 are single points on the r²SCAN+rVV10 structures and lattice, and of those only rev-vdW-DF2 has dispersion. The cell keeps the untreated lattice, so a modified layer can be strained. Energies have no zero-point, thermal or spin–orbit terms, and none is a barrier."], "members": [{"member": "Cl", "note": "Bonds cut: 9 Ir–Ir and 1 Ir–Cl.", "r²SCAN+rVV10": 8.13, "RPBE": 6.65, "rev-vdW-DF2": 8.1}, {"member": "Br", "note": "Bonds cut: 9 Ir–Ir and 1 Ir–Br.", "r²SCAN+rVV10": 8.29, "RPBE": 6.86, "rev-vdW-DF2": 8.29}, {"member": "I", "note": "Bonds cut: 9 Ir–Ir and 1 Ir–I.", "r²SCAN+rVV10": 8.55, "RPBE": 7.09, "rev-vdW-DF2": 8.54}], "agreement": {"margin": 0.03, "all methods": {"on_each_member's_sign": {"agree": 3, "disagree": 0}, "on_each_pair's_order": {"agree": 3, "disagree": 0}}, "RPBE against r²SCAN+rVV10": {"on_each_member's_sign": {"agree": 3, "disagree": 0}, "on_each_pair's_order": {"agree": 3, "disagree": 0}, "mean_difference": -1.46, "mean_absolute_difference_as_percent_of_the_mean_size": 17.5, "mean_absolute_difference_in_changes_between_members_as_percent_of_their_mean_size": 11.9}, "rev-vdW-DF2 against r²SCAN+rVV10": {"on_each_member's_sign": {"agree": 3, "disagree": 0}, "on_each_pair's_order": {"agree": 3, "disagree": 0}, "mean_difference": -0.0133, "mean_absolute_difference_as_percent_of_the_mean_size": 0.2, "mean_absolute_difference_in_changes_between_members_as_percent_of_their_mean_size": 7.1}}}, {"quantity": "the energy to take off IrX₃(g), in eV", "methods_and_checks": ["r²SCAN+rVV10. Each value is one local removal from the lowest structure that a search found, with ligands from within 5 Å. What stays behind was only relaxed, so a value is an upper bound, and can jump by several eV between members with the atom that was within reach and how well its hole heals. All the methods share those structures, so their agreement doesn't make such a jump a trend in etching. None has been checked against a measurement. RPBE and rev-vdW-DF2 are single points on the r²SCAN+rVV10 structures and lattice, and of those only rev-vdW-DF2 has dispersion. The cell keeps the untreated lattice, so a modified layer can be strained. Energies have no zero-point, thermal or spin–orbit terms, and none is a barrier."], "members": [{"member": "Cl", "note": "Bonds cut: 9 Ir–Ir and 8 Ir–Cl. It had 1 of its 3 ligands, and took 2 from other atoms. With the rest in its lowest known form it would be 7.54 eV in r²SCAN+rVV10.", "r²SCAN+rVV10": 7.97, "RPBE": 4.86, "rev-vdW-DF2": 7.23}, {"member": "Br", "note": "Bonds cut: 9 Ir–Ir and 8 Ir–Br. It had 1 of its 3 ligands, and took 2 from other atoms. With the rest in its lowest known form it would be 8.40 eV in r²SCAN+rVV10.", "r²SCAN+rVV10": 8.74, "RPBE": 5.46, "rev-vdW-DF2": 7.94}, {"member": "I", "note": "Bonds cut: 9 Ir–Ir and 8 Ir–I. It had 1 of its 3 ligands, and took 2 from other atoms. With the rest in its lowest known form it would be 9.64 eV in r²SCAN+rVV10.", "r²SCAN+rVV10": 9.85, "RPBE": 6.12, "rev-vdW-DF2": 8.9}], "agreement": {"margin": 0.03, "all methods": {"on_each_member's_sign": {"agree": 3, "disagree": 0}, "on_each_pair's_order": {"agree": 3, "disagree": 0}}, "RPBE against r²SCAN+rVV10": {"on_each_member's_sign": {"agree": 3, "disagree": 0}, "on_each_pair's_order": {"agree": 3, "disagree": 0}, "mean_difference": -3.37, "mean_absolute_difference_as_percent_of_the_mean_size": 38.1, "mean_absolute_difference_in_changes_between_members_as_percent_of_their_mean_size": 33.0}, "rev-vdW-DF2 against r²SCAN+rVV10": {"on_each_member's_sign": {"agree": 3, "disagree": 0}, "on_each_pair's_order": {"agree": 3, "disagree": 0}, "mean_difference": -0.83, "mean_absolute_difference_as_percent_of_the_mean_size": 9.4, "mean_absolute_difference_in_changes_between_members_as_percent_of_their_mean_size": 11.2}}}]}